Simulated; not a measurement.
{"formula": "LiTiF5", "space_group": "C2/c", "property": "point defect", "of": {"defect": "F vacancy", "site": ["F", "8f", 0.0299, 0.2632, 0.4564]}, "method": {"name": "HSE06 supercell at one k-point, with the atoms held where r²SCAN left them after a search in PBEsol, and corrected for its size", "program": "VASP 6.6.1, with our DFT code for the band gap and the permittivities, and pydefect 0.10.1 for the correction", "known_error": "Seven anion vacancies' levels were 0.5 eV from measured ones on average."}, "notes": ["The remaining notes are on the crystal's structure and ground state.", "The gap of a halide in r²SCAN is typically 25 to 35% too narrow, by our tests."], "caution": "Some of these results are doubtful; see the notes after them.", "structure": {"cell": {"a": 8.129, "b": 6.733, "c": 7.559, "beta": 118.66}, "sites": [["Li", "4e", 0, 0.4414, 0.25], ["Ti", "4a", 0, 0, 0], ["F", "4e", 0, 0.9296, 0.25], ["F", "8f", 0.0299, 0.2632, 0.4564], ["F", "8f", 0.2445, 0.4653, 0.861]], "relaxed_in": "r²SCAN", "starting_structure": "a calculated one from the Alexandria database"}, "values": {"host_band_gap_eV": 6.38, "stable_charges": [1, 0], "further_charges_may_be_stable": true, "transition_levels": [{"charges": "+1/0", "above_valence_band_eV": 4.93, "below_conduction_band_eV": 1.45}]}, "ground_state": {"method": "r²SCAN", "program": "our DFT code", "energy_above_hull_meV_per_atom": 12, "magnetic_order": "none"}, "notes_on_the_results": {"notes": ["Charges from +1 to −1 were calculated, in a supercell of 70 atoms whose images lie 10.1 Å apart. There, at one mean-value k-point, away from Γ, VASP relaxed eight defect structures with PBEsol, and then, with r²SCAN, the best at each charge that the defect held. A relaxation stops, often at its first step in the second functional, once it is predicted to gain under 4 meV more in the first or 8 meV in the second, and that gain is counted. One that runs out of steps may have up to 50 meV left. The size correction (after Kumagai and Oba) uses a static permittivity of 5 to 26 by axis. Of three sites it is on the one that is lowest at a charge of +1, by 0.20 and 0.70 eV in PBEsol. Its other charges were started only there, and on another site its levels may differ.", "VASP then ran HSE06 on two of the defect's structures and on the perfect cell, with the atoms held. Those are the states that were stable in r²SCAN or might become so, and the hybrid hasn't tested any other charge. The valence-band top is the perfect cell's highest level, moved by r²SCAN's step from its k-point to the true top, and the gap of 6.4 eV is HSE06's by our DFT code.", "As the Fermi level rises through the gap, the defect's charge goes from +1 to 0. (+1/0) lies 4.93 eV above the valence-band top and 1.45 eV below the conduction-band bottom. No negative state was found to be stable in the gap (but no starting structure put a second electron into the first one's distortion).", "Counting from the valence-band top, the study from r²SCAN's energies, in the same gap, has (+1/0) at 3.75 eV. That study's energy at a charge of 0 isn't plain r²SCAN's, whose self-interaction tends to spread a carrier. The trapped electron's energy is taken from its orbital, as calculated in the same structure without that carrier.", "At a charge of +1, its nearest Ti (at first 1.84 Å away) moves about 0.35 Å outwards, and its nearest Li (at first 1.89 Å away) moves about 0.8 Å outwards. At a charge of 0, with one unpaired electron and 93% of the atoms' spin on one Ti, its nearest Ti (at first 1.84 Å away) moves about 0.25 Å outwards, and its nearest Li (at first 1.89 Å away) moves about 0.9 Å outwards.", "With self-interaction taken out, the study in r²SCAN traps an electron 2.62 eV from the conduction-band bottom, at a charge of 0. Methods can differ by half an eV or more on such a carrier, even on one structure.", "HSE06 often makes so wide a gap too narrow, by a few tenths of an eV or, in the widest, by over 2 eV, so levels may lie further from one edge or both than is given, and one just inside the true gap may be missed."]}, "run_times": {"this_property": ["Our DFT code, r²SCAN single point (14 atoms, 63 k-points): 12 s on 4 vCPUs (Intel Xeon).", "Our DFT code, HSE06 single point with band energies (14 atoms, 32 k-points, bands at 1 k-point): 27 s on 16 vCPUs (Intel Xeon).", "Our DFT code, r²SCAN single point with band energies (14 atoms, 128 k-points, bands at 4 k-points): 10 s on 4 vCPUs (Intel Xeon).", "Our DFT code, r²SCAN DFPT Γ-point phonons, permittivity and Born charges with their ground state (14 atoms, 63 k-points, further k-points of its own for the field's response): 40 s on 16 vCPUs (Intel Xeon).", "pydefect, finite-size charge corrections, 12 runs: 2 to 4 s each on 4 vCPUs, summing to 28 s.", "Its runs, timed or not, include those on the perfect crystal, and the semilocal search for the defect's structures."]}}